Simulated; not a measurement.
{"formula": "FeSiO3", "space_group": "C2/c", "property": "surface energy and band edges", "of": {"face": "(0 1 0)", "termination": "FeO2, with Fe at 1.32 Å beneath it as cut"}, "method": {"name": "r²SCAN+U (U = 2.5 eV on Fe) on a slab", "program": "dft", "known_error": "Magnets with a gap are untested, and on ten faces of other crystals ionisation energies were on average 0.8 eV too low in r²SCAN and 0.4 eV off in HSE06, and up to 1.7 and 1.1 too low. No slab in those tests had a U."}, "notes": ["The slab was started in the crystal's magnetic order, and no other was tried at the face.", "The band edges are the crystal's own, and leave out the face's states in the gap.", "The moments are sizes, for each element's outermost atoms, however deep those lie. Each is within a sphere whose radius is about 0.4 of its atom's shortest bond, so a change in that bond at the face changes the value by that alone.", "The cut parts a slightly buckled plane of atoms, and a face that ends in the whole plane can have very different values.", "The cut breaks 16.4 Fe–O (2.11 to 2.13 Å) bonds per nm², for the two new faces together.", "The slab is bare and stoichiometric. A learned potential (PET-OMat) chose its cut and starting positions, from which r²SCAN+U relaxed it, with its middle held. A reconstruction may have been missed.", "The remaining notes are on the crystal's structure and ground state.", "The measured crystal that matches it was made under high pressure, and may be only metastable at normal pressure.", "In our tests on oxides, the gap in r²SCAN with a U missed measured ones by 0.5 eV on average, and was about as often too wide as too narrow.", "r²SCAN+U can choose the wrong magnetic order, or give one to a crystal that really has none."], "caution": "Some of these results are doubtful; see the notes after them.", "values": {"surface_energy_J_per_m2": 0.85, "ionisation_energy_eV": 5.36, "electron_affinity_eV": 2.76, "gap_at_face_eV": 2.01, "empty_surface_states_below_conduction_bottom_eV": 0.59, "tensile_surface_stress_averaged_over_directions_N_per_m": 1.7, "outer_atoms_move_out_from_slab_middle_A": {"Fe": -0.25, "O": -0.07}, "moment_within_spheres_of_topmost_atoms_μB": {"Fe": 3.19}, "their_moment_within_spheres_in_the_crystal_μB": {"Fe": 3.35}}, "structure": {"cell": {"a": 9.73, "b": 9.161, "c": 5.284, "beta": 108.61}, "sites": [["Fe", "4e", 0, 0.0966, 0.25], ["Fe", "4e", 0, 0.7451, 0.25], ["Si", "8f", 0.1994, 0.4145, 0.2381], ["O", "8f", 0.1206, 0.2615, 0.1305], ["O", "8f", 0.1246, 0.0865, 0.6598], ["O", "8f", 0.145, 0.4715, 0.4844]], "relaxed_in": "r²SCAN+U (U = 2.5 eV on Fe)", "starting_structure": "a calculated one from the Materials Project", "slab": {"atoms": 120, "thickness_A": 27.5, "surface_cell": {"a": 5.28, "b": 9.47, "gamma": 103.3}}}, "ground_state": {"method": "r²SCAN+U", "program": "dft", "energy_above_hull_meV_per_atom": 3, "magnetic_order": "antiferromagnetic"}, "notes_on_the_results": {"notes": ["Those differ slightly, which adds to the error of any difference between the runs, and can by itself fail a check.", "A calculation of the band edges in HSE06 failed.", "In the slab's middle, the orbitals that have a U started from the crystal's own filling. Near its faces they went on from a thinner slab's, which had started from that too. The free atoms were slightly shaken. Some or all of the outer Fe ions ended in another filling than the crystal's. The outer ions' other fillings weren't searched, and one may lie lower.", "The remaining notes are on the crystal's structure and ground state.", "The crystal's relaxation moved far from the starting structure."]}, "run_times": {"this_property": ["The learned potential PET-OMat, first guess at the structure, which DFT may not use (40 atoms): 12 s on 4 vCPUs (Intel Xeon).", "The learned potential PET-OMat, screening and relaxations of candidate slabs, 4 runs: from 1.9 min (at most 96 atoms, 1 face) to 17 min (at most 200 atoms, 10 faces) on 16 vCPUs (Intel Xeon), summing to 24 min.", "r²SCAN+U relaxation in a fixed cell, 8 runs (spin-polarised): from 75 s (40 atoms, 36 k-points, 5 steps) to 9.2 min (120 atoms, 8 k-points, cell with vacuum, 10 steps) on 16 vCPUs (AMD EPYC), summing to 39 min.", "r²SCAN+U single point, 13 runs (spin-polarised): from 9 s (40 atoms, 36 k-points) to 8.0 min (120 atoms, 12 k-points, cell with vacuum) on 16 vCPUs, summing to 25 min.", "r²SCAN+U single point (120 atoms, 66 k-points, spin-polarised, cell with vacuum): 22 min on 32 vCPUs (AMD EPYC).", "r²SCAN+U single point with band energies, 4 runs (spin-polarised): from 13 s (40 atoms, 20 k-points, bands at 1 k-point) to 6.8 min (120 atoms, 12 k-points, bands at 22 k-points, cell with vacuum) on 16 vCPUs (AMD EPYC), summing to 18 min.", "HSE06 single point with band energies (40 atoms, 20 k-points, bands at 1 k-point, spin-polarised): 1.9 min on 16 vCPUs (AMD EPYC).", "HSE06 single point, with its SCF unconverged, 3 runs (80 atoms, spin-polarised, cell with vacuum): from 18 min (3 k-points) to 31 min (6 k-points) on 16 vCPUs (AMD EPYC), summing to 68 min.", "HSE06 single point, unfinished (80 atoms, 3 k-points, spin-polarised, cell with vacuum): 20 h on 16 vCPUs (AMD EPYC).", "r²SCAN+U relaxation in a fixed cell, with its SCF unconverged (80 atoms, 8 k-points, spin-polarised, cell with vacuum): 19 min on 16 vCPUs (AMD EPYC).", "r²SCAN+U relaxation in a fixed cell (80 atoms, 8 k-points, spin-polarised, cell with vacuum, 7 steps): 40 min on 32 vCPUs (AMD EPYC).", "Together these used 405 vCPU-hours.", "These runs were for 3 cuts of its faces together."]}}